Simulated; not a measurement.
{"formula": "PbF2", "space_group": "Pnma", "property": "Bader charges", "method": {"name": "r²SCAN, with Bader's analysis of the density", "program": "our DFT code", "known_error": "In our tests on over 100 crystals, our DFT code's and VASP's mean charges of an element differed by 0.01 e in the median, and by about 0.3 e at most, in perchlorates, where our DFT code's match a calculation with all the electrons."}, "notes": ["A Bader charge is not an oxidation state: in a salt it's usually smaller, and in an alloy it also counts how the atoms share the space.", "Our own script averages the atoms' charges, and gives any maximum of the density on a bond between two like atoms of a non-metal or metalloid to those atoms.", "The values leave out spin–orbit coupling.", "The remaining notes are on the crystal's structure and ground state.", "Without spin–orbit coupling, the gap in r²SCAN of a halide of Tl or Pb is typically about 10% too narrow.", "With spin–orbit coupling a gap in r²SCAN is usually too narrow, so it needn't be nearer the real one than the gap without."], "structure": {"cell": {"a": 6.419, "b": 3.884, "c": 7.683}, "sites": [["Pb", "4c", 0.2445, 0.25, 0.1043], ["F", "4c", 0.0271, 0.25, 0.8482], ["F", "4c", 0.1406, 0.25, 0.4362]], "relaxed_in": "r²SCAN", "starting_structure": "a measured one from the Crystallography Open Database"}, "values": {"mean_charges_e": {"Pb": 1.61, "F": -0.8}, "mean_basin_volumes_Å3": {"Pb": 20.1, "F": 13.9}}, "ground_state": {"method": "r²SCAN", "program": "our DFT code", "energy_above_hull_meV_per_atom": 0, "magnetic_order": "none"}, "run_times": {"this_property": ["Our DFT code, r²SCAN single point with Bader charges (12 atoms, 200 k-points): 15 s on 4 vCPUs (AMD EPYC)."]}}